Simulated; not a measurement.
{"formula": "Sr2Cu4AgGe3", "space_group": "P-4m2", "property": "relaxed structure and formation energy", "method": {"name": "r²SCAN", "program": "dft", "known_error": "On alloys and other crystals with few anions or none in our tests, it missed measured formation enthalpies by 0.05 eV per atom and volumes by 1.5% on average. Its competing phases and elements may have used any of our builds. Put on one zero, their energies agreed within 0.13 meV per atom in nine of ten, but about one magnetic run in fifty ended in another state."}, "notes": ["A learned potential took the relaxation's first steps, and DFT finished it. No distortion of lower symmetry was looked for, except any that an order of spins or orbitals brings, so the crystal may be unstable against one.", "The hull is built from a list of measured and predicted phases of these elements, in the same method. Most of those were relaxed by a learned potential and then loosely by DFT, which in a few left the potential's cell as it was.", "In our tests the cohesive energies of 22 transition metals missed by 0.4 eV per atom on average, and a compound carries its elements' errors in proportion.", "The states at the Fermi level are averaged over about 0.1 eV.", "A label such as Cu1 counts that element's sites, in the structure's order.", "The formation energy is relative to fcc Sr (ferromagnetic in r²SCAN, unlike the real metal; the moments lower that metal by about 8 meV per Sr atom), fcc Cu, fcc Ag and diamond Ge.", "Our list of phases has no other structure of this formula, so none was compared."], "structure": {"cell": {"a": 4.32, "c": 10.041}, "sites": [["Sr", "2g", 0, 0.5, 0.244], ["Cu", "1a", 0, 0, 0], ["Cu", "1b", 0.5, 0.5, 0], ["Cu", "2g", 0, 0.5, 0.6335], ["Ag", "1c", 0.5, 0.5, 0.5], ["Ge", "1d", 0, 0, 0.5], ["Ge", "2g", 0, 0.5, 0.8761]], "relaxed_in": "r²SCAN", "before_relaxation": {"source": "a calculated one from the Alexandria database", "space_group": "P-4m2", "cell": {"a": 4.362, "c": 10.155}, "sites": [["Sr", "2g", 0, 0.5, 0.2439], ["Cu", "1a", 0, 0, 0], ["Cu", "1b", 0.5, 0.5, 0], ["Cu", "2g", 0, 0.5, 0.6351], ["Ag", "1c", 0.5, 0.5, 0.5], ["Ge", "1d", 0, 0, 0.5], ["Ge", "2g", 0, 0.5, 0.8768]]}}, "values": {"formation_energy_eV_per_atom": -0.307, "energy_above_hull_meV_per_atom": 63, "cohesive_energy_eV_per_atom": 3.67, "band_gap_eV": 0.0, "states_at_fermi_level_per_eV_per_atom": 0.36, "unenhanced_sommerfeld_coefficient_mJ_per_K2_per_mol_of_atoms": 0.86, "density_g_per_cm3": 6.69, "volume_Å3_per_atom": 18.74, "magnetic_order": "none", "dimensions_of_bonding": 3, "is_polar": false, "nearest_neighbours_Å": {"Cu–Ge": 2.44, "Cu–Ag": 2.54, "Sr–Cu": 3.27}, "neighbours": {"Sr": "8 Cu (4 at 3.27 and 4 at 3.29 Å), 6 Ge (4 at 3.28 and 2 at 3.36 Å) and 2 Ag at 3.36 Å [1 more Ge at 3.69 Å]", "Cu1 and Cu2": "4 Ge at 2.49 Å, 4 Cu at 3.05 Å and 4 Sr at 3.27 Å", "Cu3": "3 Ge (1 at 2.44 and 2 at 2.54 Å), 2 Ag at 2.54 Å and 4 Sr at 3.29 Å", "Ag": "4 Cu at 2.54 Å, 4 Ge at 3.05 Å and 4 Sr at 3.36 Å [distorted cuboctahedron]", "Ge1": "4 Cu at 2.54 Å, 4 Ag at 3.05 Å and 4 Sr at 3.36 Å [distorted cuboctahedron]", "Ge2": "5 Cu (1 at 2.44 and 4 at 2.49 Å) and 4 Sr at 3.28 Å [1 more Sr at 3.69 Å]"}, "shortest_distances_of_other_pairs_Å": {"Ge–Ge": 3.94}, "lowest_mixture_of_other_formulas": [{"formula": "Sr2CuGe3", "space_group": "Fmmm", "share_of_atoms": 0.6, "formation_energy_eV_per_atom": -0.617, "structure_is_from": "Alexandria"}, {"formula": "Cu", "share_of_atoms": 0.3}, {"formula": "Ag", "share_of_atoms": 0.1}], "energy_above_that_mixture_meV_per_atom": 63}, "notes_on_the_results": {"notes": ["No lower state came from starting with parallel spins."]}, "run_times": {"relaxation_and_ground_state": ["The learned potential PET-MAD, first guess at the structure, which DFT may not use (10 atoms): 17 s on 4 vCPUs (AMD EPYC).", "r²SCAN single point, 5 runs (10 atoms): from 9 s (192 k-points, light settings) to 24 s (486 k-points) on 4 vCPUs (AMD EPYC), summing to 85 s.", "r²SCAN relaxation (10 atoms, 196 k-points, 5 steps): 29 s on 4 vCPUs (AMD EPYC).", "r²SCAN single point with band energies (10 atoms, 256 k-points, bands at 126 k-points): 16 s on 16 vCPUs (AMD EPYC).", "Together these used 13 vCPU-minutes."]}}